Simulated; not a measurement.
{"formula": "Hf3NbO", "space_group": "Pm-3m", "property": "phonon spectrum", "method": {"name": "harmonic phonons by finite displacements in r²SCAN", "program": "Our DFT code for the forces and phonopy 4.13 for the interpolation, with our own scripts for the force constants and sums", "known_error": "In our tests of r²SCAN, 11 of 136 crystals with a measured structure had an imaginary mode, and in 7 crystals whose lowest mode was at 20i to 73i cm⁻¹, VASP's lay within 9 cm⁻¹ of it."}, "notes": ["The force constants are from frozen waves at 5 distinct wavevectors, on a superlattice that is at least 12 Å across.", "The electrons are smeared by 0.15 eV, which weakens any anomaly that comes from the Fermi surface.", "The zone's boundary is listed only where a wave doubles the cell.", "In a metal an imaginary mode can depend on the functional: in our test on a compound without moments, one of about 70i cm⁻¹ in r²SCAN was a real 75 in PBEsol.", "The k-points can move a metal's low modes far: in our tests a denser mesh raised one by half in one metal, and made a large imaginary one real in another.", "The dispersion's lines are in the reciprocal axes of the conventional cell, and run from Γ up to the wave that doubles the primitive cell. A point with * is interpolated, which is least sure for the lowest branches, and can make a real mode imaginary.", "A negative frequency is an imaginary one.", "The values leave out spin–orbit coupling."], "caution": "Some of these results are doubtful; see the notes after them.", "structure": {"cell": {"a": 4.442}, "sites": [["Hf", "3c", 0, 0.5, 0.5], ["Nb", "1a", 0, 0, 0], ["O", "1b", 0.5, 0.5, 0.5]], "relaxed_in": "r²SCAN", "starting_structure": "a calculated one from the Alexandria database"}, "values": {"has_imaginary_modes": true, "most_imaginary_frequency_cm-1": -33, "most_imaginary_at": "M", "highest_frequency_cm-1": 501, "optical_frequencies_at_gamma_cm-1": [115, 115, 115, 146, 146, 146, 172, 172, 172, 476, 476, 476], "frequencies_at_zone_boundary_cm-1": {"M": [-33, 89, 89, 103, 103, 133, 136, 140, 151, 151, 169, 196, 472, 501, 501], "R": [34, 34, 34, 120, 120, 120, 136, 136, 154, 154, 154, 228, 492, 492, 492], "X": [83, 83, 96, 100, 100, 105, 147, 147, 148, 169, 169, 176, 467, 467, 488]}, "dispersion_cm-1": {"(ζ, 0, 0)": {"ζ = 0": [0, 0, 0, 115, 115, 115, 146, 146, 146, 172, 172, 172, 476, 476, 476], "ζ = 1/8*": [27, 27, 40, 112, 114, 114, 146, 146, 147, 170, 170, 172, 475, 475, 478], "ζ = 1/4*": [52, 52, 74, 105, 111, 111, 146, 146, 147, 168, 168, 173, 471, 471, 481], "ζ = 3/8*": [72, 72, 97, 98, 105, 105, 146, 146, 148, 168, 168, 175, 468, 468, 486], "ζ = 1/2": [83, 83, 96, 100, 100, 105, 147, 147, 148, 169, 169, 176, 467, 467, 488]}, "(ζ, ζ, 0)": {"ζ = 0": [0, 0, 0, 115, 115, 115, 146, 146, 146, 172, 172, 172, 476, 476, 476], "ζ = 1/8*": [23, 37, 62, 109, 113, 114, 143, 146, 151, 167, 169, 172, 473, 476, 477], "ζ = 1/4*": [37, 70, 93, 96, 109, 119, 139, 144, 158, 158, 165, 177, 469, 480, 483], "ζ = 3/8*": [11, 86, 93, 94, 105, 135, 137, 139, 151, 155, 167, 190, 470, 493, 495], "ζ = 1/2": [-33, 89, 89, 103, 103, 133, 136, 140, 151, 151, 169, 196, 472, 501, 501]}, "(ζ, ζ, ζ)": {"ζ = 0": [0, 0, 0, 115, 115, 115, 146, 146, 146, 172, 172, 172, 476, 476, 476], "ζ = 1/8*": [34, 34, 76, 106, 112, 112, 143, 143, 154, 166, 166, 173, 474, 476, 476], "ζ = 1/4": [51, 51, 82, 110, 110, 119, 141, 141, 154, 154, 161, 187, 480, 481, 481], "ζ = 3/8*": [41, 41, 52, 117, 117, 123, 137, 137, 153, 153, 156, 215, 489, 489, 490], "ζ = 1/2": [34, 34, 34, 120, 120, 120, 136, 136, 154, 154, 154, 228, 492, 492, 492]}}, "density_of_states": {"bin_width_cm-1": 40, "percent_of_modes": [3, 10, 21, 30, 13, 1, 0, 0, 0, 0, 0, 9, 11], "percent_imaginary": 0.5}, "mean_frequency_cm-1": null, "zero_point_energy_meV_per_atom": null, "vibrational_entropy_J_per_K_mol_atoms": null, "isochoric_heat_capacity_J_per_K_mol_atoms": null}, "ground_state": {"method": "r²SCAN", "program": "our DFT code", "energy_above_hull_meV_per_atom": 87, "magnetic_order": "none"}, "notes_on_the_results": {"notes": ["The imaginary modes weren't calculated again with more k-points, although too few can make one where the bands are steep.", "There are imaginary modes at 1 of the 5 wavevectors that were calculated. The lowest calculated mode is 33i cm⁻¹ at M. It has 100% of its kinetic energy on Hf. Hf moves furthest. So the crystal, as calculated, would distort at 0 K, unless zero-point motion prevents it. Heat can make such a structure stable, which harmonic phonons can't show.", "The sums over the modes don't count as values, since they need every mode to be real. With every imaginary mode, which is 0.5% of all, taken as a real one of the same size, the sums over the zone give a mean frequency of 194 cm⁻¹, a zero-point energy of 36.1 meV per atom, and at 298 K an entropy of 34.4 and a heat capacity of 22.6 J/(K·mol of atoms). The lowest gap in the spectrum runs from 228 to 467 cm⁻¹."]}, "run_times": {"this_property": ["Our DFT code, r²SCAN single point (5 atoms, 1,024 k-points): 11 s on 4 vCPUs (Intel Xeon).", "Our DFT code, r²SCAN single point, 11 runs: from 25 s (5 atoms, 1,024 k-points) to 3.4 min (20 atoms, 256 k-points) on 16 vCPUs (Intel Xeon), summing to 13 min.", "phonopy, phonon spectrum and thermal properties from given force constants (5 atoms): 2 s on 4 vCPUs (AMD EPYC).", "phonopy, phonon density of states from given force constants (5 atoms): 2 s on 4 vCPUs (AMD EPYC).", "phonopy, phonon dispersion from given force constants (5 atoms): 2 s on 4 vCPUs (AMD EPYC).", "Together these used 3.6 vCPU-hours."]}}